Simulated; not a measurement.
{"series": "Guests put into the same voids of amorphous Ta₄N₅, in which only the guest changes", "guest": "Y", "host": "amorphous Ta₄N₅", "what": "One extra Y atom, put in turn into each cell's roomiest void and the roomiest that lies 4.5 Å or more from that, and the lowest way that was found out of the place in which it comes to rest. That can be the site of a host atom, which it has pushed away. These are single hops, often uphill or with neighbours moving too, and not a path across the film.", "method": "Plane-wave PAW DFT in our DFT code, in neutral cells at the host's own lattice, with a Gaussian smearing of 0.1 eV and no vibrational terms. r²SCAN relaxed the atoms to about 0.025 eV/Å, and ran climbing-image elastic bands to 0.06, at the one k-point (¼, ¼, ¼) and without the program's default test that a top has only one unstable direction. Its energies are single points with a search for lower electronic states, on a shifted 2×2×2 mesh, with a smooth cutoff centred on 510 eV, and are extrapolated to no smearing. PBEsol and RPBE have the same structures, scaled to the host's volume in that functional, with no relaxation or search of their own, so a very low barrier can come out negative. They start from r²SCAN's state, or for a foreign guest from V to Ni afresh, with a moment on it.", "search": "The learned potential PET-MAD-S 1.6 let the guest fall, up to six times, to any lower state that it found within 2 Å or behind a barrier under 0.3 eV. It then pulled it in up to 16 directions until it rested in a well 2 Å or more away, and relaxed up to six of those paths. r²SCAN ran up to four of the lowest. From r²SCAN's start, another learned potential then made bands to up to 32 points around the guest, and r²SCAN ran up to three of the lowest. Where r²SCAN met a lower start, both searches proposed again from there, for up to six rounds in all. r²SCAN's lowest band from the last start that moves the guest 1.8 Å or more is given, with any that ends in a well preferred.", "definitions": "The solution energy is the cell's with the guest, less the host's and that of an atom of the guest's element. Where the host relaxed to a lower state once the guest was taken out, that state is the reference (host_settled_by_eV). The barrier is the path's top over its start, and the top over the element is the sum of those two. Any settling of the glass along the path counts in its top and end. An element's reference is its crystal, relaxed in each functional: hexagonal close-packed Y (μB an atom: 0.7 in r²SCAN, though the real metal is no magnet). A rate is (kT/h) exp(−barrier/kT), with that prefactor assumed, for a guest that is already at the start. It ignores the hop back, and so is no rate of diffusion. Neighbours lie within 0.45 Å of the sum of the two covalent radii. Charges and volumes are Bader's, and are null where the program warned of unstable basins at or beside the guest, and for Be, whose charges proved erratic. Moments are Hirshfeld's, and in a host that is otherwise no magnet a small one on the cell alone may be an artefact. atoms_near lists those within 3.6 Å of the guest, by their x, y and z from it in Å. band is at the one k-point, and gives each image's distance of the guest from its start in Å, and its energy in eV. Of the other bands, an unfinished one was usually stopped as too high, so its top is no saddle, and one to no well ends under 0.05 eV below its top. band's_warnings are the program's own codes. estimated_change_at_a_relaxed_volume_eV comes from the pressures and the bulk modulus, and isn't included in any value.", "lab_check": "This missed its check. It rests on three loose measurements of Cu's activation energy, with a mark of 25% on average. The last probably includes the energy of solution, and our mean top over the element is 58% under it. We found no value that we could use for amorphous Ta–N, Ta–Si–N, Ti–Si–N, W–N or a carbide. In 32 scored cases in metallic glasses the same barrier was on average 53% off, and too low in all. So these single hops' barriers and rates shouldn't be taken for those of long-range diffusion. No solution energy was checked.", "known_errors": "Sites differ, so in nitrides and carbides a case's mean solution energy has a standard error of about 0.24 eV (34% of its typical size), and its mean barrier one of 0.23 eV (18%). In other hosts those are 0.16 eV (26%) and 0.18 eV (16%). A missed path leaves a barrier too high, and a missed site leaves a solution energy too high and usually its barrier too low. A settling of the glass that no run exposed counts as binding, and leaves a solution energy too low. The later rounds of the search lowered the first round's top by over 0.1 eV in 161 of 791 voids. In 5% of hops the motion across the top is chiefly the host's, so the barrier of the guest's own step may differ. In 15 cases, a search twice as hard from another seed moved 90 solution energies by a mean of 0.24 eV (31% of their mean size): 22 down and 14 up by over 0.1 eV, and at worst by 2.0. It moved 88 barriers by a mean of 0.29 eV (22% of their mean size): 22 down and 24 up by over 0.1 eV, and at worst by 2.5. It moved those 15 cases' mean barriers by a mean of 0.16 eV (12% of their mean size). Going from the one k-point to the mesh moved 1309 barriers of voids and vacancies by a mean of 0.05 eV (5% of their mean size), and a 3×3×3 mesh then moved 16 voids' barriers by a mean of 0.02 eV (1% of their mean size). VASP's r²SCAN, on the same structures, differed from 23 barriers by a mean of 0.005 eV (0.5% of their mean size). The test of a top's order left 13 voids' barriers unchanged, 12 of them in metallic glasses. Three more, in trial cells of nitrides, gave no comparison, as the repeat found a lower start. No larger cell was tried.", "the_host": {"cells": "3 periodic cells with no surface, chosen from four or five for a low energy and no strong Bragg peak, though so small a cell can be partly ordered or demixed. Learned potentials quenched them from the melt (NEP89, under 1 GPa, at about 600 K/ps), with springs to keep hot anions from pairing. The learned PET-MAD-S 1.6 annealed each briefly and kept whichever of 330 or more local disturbances, swaps of unlike atoms among them, lowered it, and r²SCAN relaxed it to about zero stress. Such a glass can still settle further, and a deposited film can be more porous, less pure or crystalline.", "atoms_in_a_cell": {"N": 65, "Ta": 52}, "in_r²SCAN_without_spin": {"density_g_cm3": 12.26, "one_cell's_rough_bulk_modulus_GPa": 240, "states_at_the_Fermi_level_per_eV_and_atom": 0.22, "mean_Bader_charges_e": {"N": -1.66, "Ta": 2.08}}}, "over_the_voids": {"solution_energy_eV": {"count": 6, "mean": {"r²SCAN": -1.95, "PBEsol": -2.29, "RPBE": -1.54}, "r²SCAN's_range": [-2.26, -1.34], "r²SCAN's_standard_error": 0.15, "methods'_agreement_beyond_0.05_eV": {"on_each_member's_sign": {"agree": 6, "disagree": 0}, "on_each_pair's_order": {"agree": 12, "disagree": 0, "too_close_to_tell": 3}}}, "barrier_eV": {"count": 6, "mean": {"r²SCAN": 2.23, "PBEsol": 2.16, "RPBE": 1.95}, "r²SCAN's_range": [1.14, 3.53], "r²SCAN's_standard_error": 0.33, "methods'_agreement_beyond_0.05_eV": {"on_each_member's_sign": {"agree": 6, "disagree": 0}, "on_each_pair's_order": {"agree": 14, "disagree": 0, "too_close_to_tell": 1}}}, "top_over_the_element_eV": {"count": 6, "mean": {"r²SCAN": 0.28, "PBEsol": -0.13, "RPBE": 0.4}, "r²SCAN's_range": [-1.0, 1.27], "r²SCAN's_standard_error": 0.35, "methods'_agreement_beyond_0.05_eV": {"on_each_member's_sign": {"agree": 5, "disagree": 1}, "on_each_pair's_order": {"agree": 12, "disagree": 1, "too_close_to_tell": 2}}}}, "voids": [{"cell": 1, "solution_energy_eV": {"r²SCAN": -2.24, "PBEsol": -2.64, "RPBE": -1.72}, "barrier_eV": {"r²SCAN": 1.7, "PBEsol": 1.47, "RPBE": 1.43}, "top_over_the_element_eV": {"r²SCAN": -0.54, "PBEsol": -1.18, "RPBE": -0.29}, "end_over_start_eV": {"r²SCAN": 0.99, "PBEsol": 1.09, "RPBE": 0.7}, "log10_of_the_hop's_rate_per_s": {"100 °C": {"r²SCAN": -10.1, "PBEsol": -6.9, "RPBE": -6.5, "spread": 3.6}, "400 °C": {"r²SCAN": 0.4, "PBEsol": 2.2, "RPBE": 2.4, "spread": 2.0}}, "in_r²SCAN": {"start's_distance_from_the_void_Å": 1.3, "at_the_start": {"neighbours": {"N": {"count": 7, "shortest_Å": 2.25, "mean_Å": 2.45}, "Ta": {"count": 9, "shortest_Å": 2.97, "mean_Å": 3.32}}, "charge_e": 1.96, "volume_Å³": 12.6, "moment_μB": 0.0, "atoms_near": "N 0.34 2.12 -0.67; N 1.36 -1.19 1.36; N -0.63 -0.01 -2.32; N -1.46 -1.80 0.74; N -2.15 1.20 0.23; N -0.07 0.57 2.51; N 2.00 -0.24 -1.85; Ta -0.72 -1.35 2.54; Ta -1.71 1.81 -1.72; Ta 1.08 1.46 -2.59; Ta -3.16 -0.46 0.52; Ta 2.08 0.58 2.44; Ta 2.65 -2.07 0.06; Ta 0.68 -1.67 -2.99; N 3.24 1.06 0.83; N -0.79 -2.85 -1.98"}, "host_atoms_displaced_over_1_Å_at_the_start": {"N": 7, "Ta": 2}, "rise_in_the_cell's_pressure_on_insertion_GPa": 1.9, "estimated_change_at_a_relaxed_volume_eV": {"solution_energy": -0.06, "barrier": -0.04}, "at_the_top": {"neighbours": {"N": {"count": 7, "shortest_Å": 2.19, "mean_Å": 2.48}, "Ta": {"count": 9, "shortest_Å": 2.95, "mean_Å": 3.33}}, "charge_e": 1.97, "volume_Å³": 13.2, "moment_μB": 0.0, "atoms_near": "N 0.80 1.09 -1.72; N -1.93 0.17 -1.19; N 0.70 -0.18 2.21; N 0.31 2.25 0.58; N -1.92 -0.79 1.44; N 1.71 -1.98 0.57; Ta -0.15 -2.35 1.78; N -1.09 -2.84 0.01; Ta -1.00 0.81 -2.85; Ta -2.80 -1.49 -0.31; Ta 2.70 -0.40 1.72; Ta 1.61 2.71 -0.84; Ta 0.82 2.00 2.54; Ta -1.21 0.06 3.14; N -0.03 -0.92 -3.42"}, "moving_most_across_the_top": "N, 2.3 Å from the guest", "at_the_end": {"neighbours": {"N": {"count": 7, "shortest_Å": 2.24, "mean_Å": 2.42}, "Ta": {"count": 11, "shortest_Å": 2.92, "mean_Å": 3.37}}, "charge_e": 1.9, "volume_Å³": 12.2, "moment_μB": 0.0}, "jump_Å": 2.62, "neighbours_left_behind": 8, "other_atoms_that_moved_over_1_Å": ["N 1.1"], "band": [[0.0, 0.0], [0.1, 0.71], [1.0, 1.42], [1.3, 1.83], [1.6, 1.78], [2.4, 1.33], [2.6, 1.02]], "other_bands'_tops_eV": ["1.84", "1.88", "1.91", "2.92 (unfinished)"], "moved_with_spin": false, "rise_in_the_cell's_pressure_from_start_to_top_GPa": 0.52}}, {"cell": 1, "solution_energy_eV": {"r²SCAN": -2.04, "PBEsol": -2.25, "RPBE": -1.57}, "barrier_eV": {"r²SCAN": 2.56, "PBEsol": 2.44, "RPBE": 2.29}, "top_over_the_element_eV": {"r²SCAN": 0.52, "PBEsol": 0.18, "RPBE": 0.72}, "end_over_start_eV": {"r²SCAN": 1.98, "PBEsol": 2.01, "RPBE": 1.72}, "log10_of_the_hop's_rate_per_s": {"100 °C": {"r²SCAN": -21.7, "PBEsol": -20.0, "RPBE": -18.1, "spread": 3.6}, "400 °C": {"r²SCAN": -6.0, "PBEsol": -5.1, "RPBE": -4.0, "spread": 2.0}}, "host_settled_by_eV": {"r²SCAN": 0.05}, "in_r²SCAN": {"start's_distance_from_the_void_Å": 0.3, "at_the_start": {"neighbours": {"N": {"count": 7, "shortest_Å": 2.24, "mean_Å": 2.43}, "Ta": {"count": 9, "shortest_Å": 2.94, "mean_Å": 3.3}}, "charge_e": 1.93, "volume_Å³": 12.4, "moment_μB": 0.0, "atoms_near": "N -1.76 -1.26 0.56; N 1.47 1.55 0.88; N -1.47 1.71 0.64; N 2.14 -1.02 -0.65; N 0.46 -1.15 2.19; N -0.09 -2.28 -1.13; N -0.04 1.92 -1.75; Ta 0.00 -2.79 0.92; Ta 2.84 0.88 -0.51; Ta -2.17 1.60 -1.48; Ta -0.03 2.63 1.80; Ta -2.15 -2.09 -1.36; Ta 1.85 0.43 2.75; N -3.00 -0.30 -1.65; Ta -2.90 0.66 1.73; N -0.07 1.29 3.23; Ta 1.37 -1.95 -2.55"}, "host_atoms_displaced_over_1_Å_at_the_start": {}, "rise_in_the_cell's_pressure_on_insertion_GPa": 2.36, "estimated_change_at_a_relaxed_volume_eV": {"solution_energy": -0.13, "barrier": -0.08}, "at_the_top": {"neighbours": {"N": {"count": 8, "shortest_Å": 2.23, "mean_Å": 2.67}, "Ta": {"count": 9, "shortest_Å": 2.91, "mean_Å": 3.43}}, "charge_e": 1.94, "volume_Å³": 13.7, "moment_μB": 0.0, "atoms_near": "N 1.84 -0.81 0.97; N -0.60 -2.19 0.24; N -0.30 2.33 -0.68; N 0.58 -0.25 -2.44; N -1.63 1.71 1.67; Ta 2.56 1.07 0.88; N 1.13 1.78 2.09; N 2.44 1.28 -1.13; N -2.20 -0.95 1.82; Ta -0.38 1.52 -2.61; Ta -2.40 1.94 -0.22; Ta -2.54 -1.88 -0.16; Ta -0.41 -2.21 2.25; N -3.20 0.01 -0.41; N 0.10 -0.84 3.49"}, "moving_most_across_the_top": "the guest", "at_the_end": {"neighbours": {"N": {"count": 6, "shortest_Å": 2.16, "mean_Å": 2.43}, "Ta": {"count": 9, "shortest_Å": 2.88, "mean_Å": 3.35}}, "charge_e": 1.92, "volume_Å³": 13.5, "moment_μB": 0.0}, "jump_Å": 2.58, "neighbours_left_behind": 9, "other_atoms_that_moved_over_1_Å": ["Ta 2.0"], "band": [[0.0, 0.0], [0.1, 0.27], [0.2, 0.76], [0.2, 0.8], [0.2, 1.26], [0.1, 1.59], [0.7, 1.94], [1.3, 2.39], [1.8, 2.18], [2.2, 2.19], [2.6, 2.05]], "other_bands'_tops_eV": ["3.05 (unfinished)", "4.23 (unfinished)", "5.51 (unfinished)"], "moved_with_spin": false, "rise_in_the_cell's_pressure_from_start_to_top_GPa": 0.72}}, {"cell": 2, "doubts": ["Some of these results are doubtful; see the notes after them."], "solution_energy_eV": {"r²SCAN": -1.7, "PBEsol": -1.84, "RPBE": -1.26}, "barrier_eV": {"r²SCAN": 2.41, "PBEsol": 2.45, "RPBE": 2.13}, "top_over_the_element_eV": {"r²SCAN": 0.71, "PBEsol": 0.62, "RPBE": 0.87}, "end_over_start_eV": {"r²SCAN": 2.03, "PBEsol": 1.79, "RPBE": 1.56}, "log10_of_the_hop's_rate_per_s": {"100 °C": {"r²SCAN": -19.6, "PBEsol": -20.3, "RPBE": -15.8, "spread": 4.5}, "400 °C": {"r²SCAN": -4.9, "PBEsol": -5.2, "RPBE": -2.8, "spread": 2.4}}, "host_settled_by_eV": {"r²SCAN": 0.7}, "in_r²SCAN": {"start's_distance_from_the_void_Å": 0.3, "at_the_start": {"neighbours": {"N": {"count": 6, "shortest_Å": 2.27, "mean_Å": 2.45}, "Ta": {"count": 9, "shortest_Å": 2.94, "mean_Å": 3.19}}, "charge_e": 1.81, "volume_Å³": 12.8, "moment_μB": 0.0, "atoms_near": "N -1.84 1.14 -0.71; N 1.23 1.74 0.82; N 0.12 -0.86 -2.25; N 0.32 -2.23 1.06; N -1.88 -1.81 -0.13; N -1.01 0.09 2.43; Ta 0.14 -2.77 -0.97; Ta -1.48 -1.76 1.99; Ta 0.67 1.03 2.81; Ta 2.52 -0.87 -1.69; Ta -0.47 3.11 0.34; Ta -1.56 0.62 -2.74; Ta -3.30 -0.22 0.07; Ta 2.33 2.10 -1.07; N 0.43 3.00 -1.54; N 2.04 -0.44 2.72; Ta 2.47 -1.99 1.40"}, "host_atoms_displaced_over_1_Å_at_the_start": {"Ta": 1}, "rise_in_the_cell's_pressure_on_insertion_GPa": 2.01, "estimated_change_at_a_relaxed_volume_eV": {"solution_energy": -0.05, "barrier": -0.14}, "at_the_top": {"neighbours": {"N": {"count": 6, "shortest_Å": 2.27, "mean_Å": 2.49}, "Ta": {"count": 10, "shortest_Å": 3.07, "mean_Å": 3.37}}, "charge_e": 1.89, "volume_Å³": 13.3, "moment_μB": 0.0, "atoms_near": "N -0.13 -0.29 -2.25; N -1.93 -1.26 0.34; N 0.50 -1.96 1.22; N -1.76 1.57 -0.40; N 1.15 2.09 1.11; N -1.01 0.70 2.71; Ta -1.51 -1.23 2.37; Ta 2.85 -0.21 -1.31; Ta -1.57 1.22 -2.48; N 2.13 -2.11 -1.18; Ta -0.64 3.15 0.53; Ta -3.28 0.32 0.45; Ta 0.54 -3.20 -1.00; Ta 2.50 -1.42 1.85; Ta 0.76 1.49 3.05; Ta 2.28 2.57 -0.61; N 2.19 1.46 -2.33"}, "moving_most_across_the_top": "Ta, 3.4 Å from the guest", "at_the_end": {"neighbours": {"N": {"count": 6, "shortest_Å": 2.23, "mean_Å": 2.4}, "Ta": {"count": 10, "shortest_Å": 2.95, "mean_Å": 3.39}}, "charge_e": 1.95, "volume_Å³": 12.7, "moment_μB": 0.0}, "jump_Å": 2.14, "neighbours_left_behind": 6, "other_atoms_that_moved_over_1_Å": ["Ta 2.0", "N 1.2"], "band": [[0.0, 0.0], [0.1, 0.22], [0.4, 1.21], [0.7, 2.31], [0.9, 1.89], [1.9, 1.88], [2.1, 1.77], [2.1, 1.93], [2.2, 1.8], [2.2, 1.83], [2.1, 2.01]], "band's_warnings": ["neb_end_point"], "other_bands'_tops_eV": ["3.19", "3.42", "3.07 (to no well)", "3.90 (unfinished)"], "moved_with_spin": false, "rise_in_the_cell's_pressure_from_start_to_top_GPa": 1.59}, "notes_on_the_results": {"doubts": ["The host settled by 0.7 eV around this guest, so its cell is no longer quite the one that other guests met."]}}, {"cell": 2, "took_the_site_of_a_host_atom": "N", "solution_energy_eV": {"r²SCAN": -2.26, "PBEsol": -2.67, "RPBE": -2.05}, "barrier_eV": {"r²SCAN": 3.53, "PBEsol": 3.6, "RPBE": 3.06}, "top_over_the_element_eV": {"r²SCAN": 1.27, "PBEsol": 0.93, "RPBE": 1.02}, "end_over_start_eV": {"r²SCAN": 2.77, "PBEsol": 2.66, "RPBE": 2.32}, "log10_of_the_hop's_rate_per_s": {"100 °C": {"r²SCAN": -34.8, "PBEsol": -35.8, "RPBE": -28.5, "spread": 7.3}, "400 °C": {"r²SCAN": -13.3, "PBEsol": -13.8, "RPBE": -9.8, "spread": 4.0}}, "in_r²SCAN": {"start's_distance_from_the_void_Å": 2.8, "at_the_start": {"neighbours": {"N": {"count": 8, "shortest_Å": 2.33, "mean_Å": 2.58}, "Ta": {"count": 8, "shortest_Å": 3.1, "mean_Å": 3.36}}, "charge_e": 2.06, "volume_Å³": 13.4, "moment_μB": 0.0, "atoms_near": "N -2.23 0.63 -0.21; N 0.65 -1.78 1.44; N -1.19 -1.91 -0.79; N 1.15 1.91 -1.06; N -0.57 0.06 -2.43; N 1.15 1.13 2.03; N -1.22 0.31 2.64; N 3.02 -0.27 -0.19; Ta -2.39 -0.59 -1.89; Ta 1.36 2.76 0.84; Ta -1.20 -2.80 0.94; Ta 1.28 0.71 -2.87; Ta 0.67 -0.52 3.16; Ta -2.97 0.52 1.63; Ta 2.86 -1.69 1.28; N -0.66 3.22 1.43"}, "host_atoms_displaced_over_1_Å_at_the_start": {"N": 6, "Ta": 7}, "rise_in_the_cell's_pressure_on_insertion_GPa": 3.13, "estimated_change_at_a_relaxed_volume_eV": {"solution_energy": -0.17, "barrier": -0.32}, "at_the_top": {"neighbours": {"N": {"count": 5, "shortest_Å": 2.19, "mean_Å": 2.22}, "Ta": {"count": 10, "shortest_Å": 2.81, "mean_Å": 3.42}}, "charge_e": 1.92, "volume_Å³": 12.7, "moment_μB": 0.0, "atoms_near": "N 0.12 -1.21 -1.82; N -1.25 1.46 -1.10; N -0.10 1.36 1.76; N 1.92 -0.95 0.60; N -1.88 -0.54 1.10; Ta -2.07 1.72 0.83; Ta 1.44 -2.33 -0.89; Ta 1.95 0.36 2.20; Ta -1.17 0.25 -2.74; N 2.32 1.98 1.01; N 0.22 -2.47 2.19; N -2.72 -0.97 -1.94; Ta -1.67 -2.14 2.20"}, "moving_most_across_the_top": "the guest", "at_the_end": {"neighbours": {"N": {"count": 7, "shortest_Å": 2.22, "mean_Å": 2.43}, "Ta": {"count": 9, "shortest_Å": 2.99, "mean_Å": 3.25}}, "charge_e": 1.95, "volume_Å³": 12.5, "moment_μB": 0.0}, "jump_Å": 2.35, "neighbours_left_behind": 8, "other_atoms_that_moved_over_1_Å": ["Ta 2.5", "N 1.1", "N 1.0", "N 1.0"], "band": [[0.0, 0.0], [0.1, 0.22], [0.1, 0.4], [0.2, 0.57], [0.3, 0.8], [0.9, 2.13], [1.8, 3.54], [2.3, 3.36], [2.3, 2.95], [2.3, 2.84], [2.4, 2.75]], "proposed_paths_that_gave_no_band": 3, "moved_with_spin": false, "rise_in_the_cell's_pressure_from_start_to_top_GPa": 2.14}}, {"cell": 3, "solution_energy_eV": {"r²SCAN": -2.13, "PBEsol": -2.49, "RPBE": -1.69}, "barrier_eV": {"r²SCAN": 1.14, "PBEsol": 1.34, "RPBE": 1.11}, "top_over_the_element_eV": {"r²SCAN": -1.0, "PBEsol": -1.15, "RPBE": -0.57}, "end_over_start_eV": {"r²SCAN": 1.01, "PBEsol": 1.14, "RPBE": 0.97}, "log10_of_the_hop's_rate_per_s": {"100 °C": {"r²SCAN": -2.5, "PBEsol": -5.2, "RPBE": -2.2, "spread": 3.0}, "400 °C": {"r²SCAN": 4.6, "PBEsol": 3.1, "RPBE": 4.8, "spread": 1.7}}, "host_settled_by_eV": {"r²SCAN": 0.2}, "in_r²SCAN": {"start's_distance_from_the_void_Å": 0.2, "at_the_start": {"neighbours": {"N": {"count": 6, "shortest_Å": 2.33, "mean_Å": 2.4}, "Ta": {"count": 11, "shortest_Å": 3.0, "mean_Å": 3.45}}, "charge_e": 1.91, "volume_Å³": 12.8, "moment_μB": 0.0, "atoms_near": "N 1.01 1.84 -1.01; N -2.02 0.88 -0.78; N -0.39 -1.27 -2.01; N -0.77 -2.19 0.69; N 2.25 -0.46 0.82; N -0.20 0.69 2.37; Ta -0.81 1.87 -2.20; Ta 1.31 -2.28 1.52; Ta -1.23 -1.29 2.52; Ta 2.79 1.39 0.13; Ta 0.12 -2.99 -1.19; Ta -2.96 1.77 0.72; Ta -2.65 -0.61 -2.27"}, "host_atoms_displaced_over_1_Å_at_the_start": {"Ta": 1}, "rise_in_the_cell's_pressure_on_insertion_GPa": 1.25, "estimated_change_at_a_relaxed_volume_eV": {"solution_energy": -0.05, "barrier": -0.04}, "at_the_top": {"neighbours": {"N": {"count": 6, "shortest_Å": 2.23, "mean_Å": 2.56}, "Ta": {"count": 10, "shortest_Å": 2.96, "mean_Å": 3.41}}, "charge_e": 1.93, "volume_Å³": 13.9, "moment_μB": 0.0, "atoms_near": "N -1.17 0.18 -1.89; N 1.22 -0.29 1.93; N -1.42 -1.07 1.59; N 0.73 -2.59 -0.03; N 2.16 0.58 -1.51; Ta 0.35 -2.23 1.92; Ta 0.62 0.34 -2.96; N -1.62 2.60 -0.08; Ta -0.65 0.44 3.06; Ta 1.79 1.71 1.98; Ta -2.63 1.40 -1.24; N 0.96 3.09 0.69; N -3.34 0.15 0.10; N 0.80 -1.86 -2.79; N 0.43 2.79 -2.00; Ta -3.08 -1.82 0.37"}, "moving_most_across_the_top": "the guest", "at_the_end": {"neighbours": {"N": {"count": 6, "shortest_Å": 2.23, "mean_Å": 2.56}, "Ta": {"count": 10, "shortest_Å": 2.99, "mean_Å": 3.37}}, "charge_e": 1.88, "volume_Å³": 13.7, "moment_μB": 0.0}, "jump_Å": 2.28, "neighbours_left_behind": 8, "other_atoms_that_moved_over_1_Å": ["Ta 1.8"], "band": [[0.0, 0.0], [0.2, 0.77], [0.3, 0.9], [0.3, 0.65], [0.9, 0.84], [1.8, 1.19], [2.3, 1.09]], "other_bands'_tops_eV": ["1.29 (to no well)", "3.38 (unfinished)", "5.74 (unfinished)"], "proposed_paths_that_gave_no_band": 1, "moved_with_spin": false, "rise_in_the_cell's_pressure_from_start_to_top_GPa": 0.6}}, {"cell": 3, "solution_energy_eV": {"r²SCAN": -1.34, "PBEsol": -1.83, "RPBE": -0.98}, "barrier_eV": {"r²SCAN": 2.02, "PBEsol": 1.67, "RPBE": 1.67}, "top_over_the_element_eV": {"r²SCAN": 0.68, "PBEsol": -0.16, "RPBE": 0.68}, "end_over_start_eV": {"r²SCAN": 1.79, "PBEsol": 1.54, "RPBE": 1.54}, "log10_of_the_hop's_rate_per_s": {"100 °C": {"r²SCAN": -14.4, "PBEsol": -9.7, "RPBE": -9.6, "spread": 4.8}, "400 °C": {"r²SCAN": -2.0, "PBEsol": 0.7, "RPBE": 0.7, "spread": 2.7}}, "in_r²SCAN": {"start's_distance_from_the_void_Å": 0.6, "at_the_start": {"neighbours": {"N": {"count": 7, "shortest_Å": 2.33, "mean_Å": 2.49}, "Ta": {"count": 9, "shortest_Å": 2.92, "mean_Å": 3.26}}, "charge_e": 1.86, "volume_Å³": 12.6, "moment_μB": 0.0, "atoms_near": "N 1.67 -1.23 1.04; N -0.73 2.25 -0.02; N 0.31 0.75 -2.25; N -0.86 -2.11 -0.80; N -2.09 0.18 -1.22; N -0.86 -0.95 2.20; Ta 1.04 -0.33 2.71; Ta -2.58 1.28 0.64; Ta -0.69 -1.15 -2.63; N 0.58 1.66 2.38; N 2.71 1.58 0.46; Ta 3.10 -0.67 -0.31; N 2.14 -1.68 -1.85; Ta -0.12 2.69 -1.93; Ta 1.41 -3.08 -0.12; Ta 1.22 3.03 0.94; Ta -2.97 -1.75 -0.93"}, "host_atoms_displaced_over_1_Å_at_the_start": {}, "rise_in_the_cell's_pressure_on_insertion_GPa": 1.59, "estimated_change_at_a_relaxed_volume_eV": {"solution_energy": -0.04, "barrier": -0.07}, "at_the_top": {"neighbours": {"N": {"count": 7, "shortest_Å": 2.1, "mean_Å": 2.55}, "Ta": {"count": 7, "shortest_Å": 2.88, "mean_Å": 3.16}}, "charge_e": 1.92, "volume_Å³": 13.2, "moment_μB": 0.0, "atoms_near": "N 0.57 -1.30 -1.55; N 0.10 0.04 2.21; N -1.01 1.07 -1.74; N 2.36 -0.12 0.49; Ta -1.56 2.43 0.02; N 0.99 -2.64 0.70; N -2.82 0.69 0.01; N -2.10 -2.14 -0.38; Ta 1.98 0.71 2.24; Ta -2.47 -0.62 -1.73; Ta 0.41 -0.12 -3.15; N 0.31 3.16 -0.28; Ta 2.40 -2.04 -0.67; Ta 0.49 -1.97 2.54; Ta -0.41 -3.20 -1.10; N -1.46 2.46 2.00"}, "moving_most_across_the_top": "the guest", "at_the_end": {"neighbours": {"N": {"count": 7, "shortest_Å": 2.14, "mean_Å": 2.46}, "Ta": {"count": 9, "shortest_Å": 2.91, "mean_Å": 3.3}}, "charge_e": 1.9, "volume_Å³": 12.9, "moment_μB": 0.0}, "jump_Å": 2.17, "neighbours_left_behind": 7, "other_atoms_that_moved_over_1_Å": [], "band": [[0.0, 0.0], [0.2, 0.2], [0.3, 0.37], [0.1, 0.48], [0.3, 1.08], [0.9, 1.7], [1.5, 1.94], [1.9, 1.83], [2.2, 1.73]], "other_bands'_tops_eV": ["2.14 (unfinished)", "2.15 (unfinished)", "2.79 (unfinished)"], "moved_with_spin": false, "rise_in_the_cell's_pressure_from_start_to_top_GPa": 0.89}}], "run_times": ["a search for paths on the learned potential PET-MAD-S 1.6 (118 atoms): 8,746 s on 16 vCPUs (AMD EPYC).", "r²SCAN relaxations and elastic bands in our DFT code, for a guest in a void, 16 runs (118 atoms): 19 to 178 s each on one H100.", "searches for saddles and their ends with a learned potential, and not DFT, 6 runs (118 atoms): 39 to 191 s each on one shared H100.", "a search for paths on the learned potential PET-MAD-S 1.6, 4 runs (118 atoms): 1,232 to 1,892 s each on 4 vCPUs (Intel Xeon).", "searches for lower electronic states, and single points in r²SCAN, PBEsol and RPBE, in our DFT code, 11 runs (117 to 118 atoms): 46 to 140 s each on one H100.", "r²SCAN relaxation of an element's crystal in our DFT code (2 atoms): 22 s on 8 vCPUs (AMD EPYC).", "PBEsol relaxation of an element's crystal in our DFT code (2 atoms): 14 s on 8 vCPUs (AMD EPYC).", "RPBE relaxation of an element's crystal in our DFT code (2 atoms): 13 s on 8 vCPUs (AMD EPYC).", "searches for lower electronic states, and single points in r²SCAN, PBEsol and RPBE, in our DFT code (117 atoms): 42 s on one H200."]}